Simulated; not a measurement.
{"formula": "C2H6ClN3OS", "space_group": "P2_1/c", "property": "relaxed structure and formation energy", "method": {"name": "r²SCAN+rVV10", "program": "dft", "known_error": "On molecular and organic crystals with hydrogen in our tests, none with a Hubbard U, it put 14 formation energies 0.1 eV per atom below their measured enthalpies, and made volumes 5% too small, on average. Its competing phases and elements may have used any of our builds. Put on one zero, their energies agreed within 0.13 meV per atom in nine of ten, but about one magnetic run in fifty ended in another state."}, "notes": ["The hull is built from a list of measured and predicted phases of these elements, in the same method. Most of those were relaxed by a learned potential and then loosely by DFT, which in a few left the potential's cell as it was.", "The formation energy leaves out zero-point energy, which matters with so much hydrogen, and in our tests those of compounds rich in N–H bonds lay 0.06 to 0.19 eV per atom below their measured enthalpies.", "The cohesive energy is relative to free atoms, and not to free molecules.", "An organic compound can lie far above the hull and still keep, since its bonds change only over high barriers.", "The groups are judged by their atoms' distances, and leave out bonds to metals.", "A label such as C1 counts that element's sites, in the structure's order.", "The formation energy is relative to graphite, H₂ molecules, O₂ molecules, N₂ molecules, orthorhombic S₈ and Cl₂ molecules.", "Our list of phases has no other structure of this formula, so none was compared.", "In a crystal of molecules, the gap in r²SCAN+rVV10 was typically 35 to 45% narrower than by G₀W₀ in our tests."], "values": {"formation_energy_eV_per_atom": -0.365, "energy_above_hull_meV_per_atom": 189, "cohesive_energy_eV_per_atom": 4.01, "band_gap_eV": 3.88, "gap_is_direct": false, "least_direct_gap_eV": 3.94, "density_g_per_cm3": 1.74, "volume_Å3_per_atom": 10.63, "magnetic_order": "none", "covalent_groups_of_non_metals_per_formula_unit": {"C2H4N3S": 1, "H2O": 1}, "dimensions_of_bonding": 0, "is_polar": false, "nearest_neighbours_Å": {"H–O": 0.98, "H–N": 1.02, "C–H": 1.08, "C–N": 1.29, "C–S": 1.73, "H–Cl": 2.12}, "neighbours": {"C1": "2 N at 1.31 and 1.34 Å (125° apart) and 1 S at 1.73 Å", "C2": "1 H at 1.08 Å, 1 N at 1.29 Å and 1 S at 1.74 Å (N–C–S 116°)", "H1": "1 N at 1.02 Å, facing 1 O at 2.07 Å (N–H···O 136°)", "H2": "1 C at 1.08 Å", "H3": "1 N at 1.02 Å, facing 1 Cl at 2.24 Å (N–H···Cl 154°)", "H4": "1 N at 1.03 Å, facing 1 O at 1.85 Å (N–H···O 139°)", "H5 and H6": "1 O at 0.98 Å, facing 1 Cl at 2.12 to 2.19 Å (O–H···Cl 169 to 174°)", "O": "2 H at 0.98 Å (107° apart)", "N1": "2 H at 1.02 Å (121° apart) and 1 C at 1.31 Å", "N2": "1 H at 1.03 Å, 1 C at 1.34 Å and 1 N at 1.36 Å (C–N–N 117°)", "N3": "1 C at 1.29 Å and 1 N at 1.36 Å (C–N–N 110°)", "S": "2 C at 1.73 and 1.74 Å (88° apart)", "Cl": "1 H at 2.12 Å"}, "lowest_mixture_of_other_formulas": [{"formula": "NH4Cl", "space_group": "P-43m", "share_of_atoms": 0.429, "formation_energy_eV_per_atom": -0.706, "structure_is_from": "the Materials Project"}, {"formula": "(NH4)2SO4", "space_group": "Pna2_1", "share_of_atoms": 0.268, "formation_energy_eV_per_atom": -0.92, "structure_is_from": "the Materials Project"}, {"formula": "C", "share_of_atoms": 0.143}, {"formula": "N2", "space_group": "P4_2/mnm", "share_of_atoms": 0.107, "formation_energy_eV_per_atom": -0.047, "structure_is_from": "the Materials Project"}, {"formula": "S", "share_of_atoms": 0.054}], "energy_above_that_mixture_meV_per_atom": 189}, "measured": ["Measured at 120 K: a = 4.957 Å, b = 8.777 Å, c = 14.206 Å and β = 97.48° (Matulková et al., CrystEngComm, 2013; COD 7214031). The relaxed volume is 2.8% smaller. In the measured cell, the relaxed fractional coordinates put every atom but H within 0.05 Å of its measured place, and every H within 0.24 Å. A measured place of H is often rough, above all where it was found with X-rays, which hardly see H and put it too near the atom that it is bonded to.", "Measured: volume 10.94 Å³/atom (120 K, diffraction)."], "structure": {"cell": {"a": 4.923, "b": 8.693, "c": 14.036, "beta": 97.53}, "sites": [["C", "4e", 0.0176, 0.211, 0.0517], ["C", "4e", 0.1296, 0.5339, 0.334], ["H", "4e", 0.0442, 0.1727, 0.429], ["H", "4e", 0.1592, 0.0344, 0.7718], ["H", "4e", 0.2932, 0.1259, 0.5278], ["H", "4e", 0.3155, 0.6394, 0.5453], ["H", "4e", 0.3321, 0.6912, 0.7203], ["H", "4e", 0.407, 0.6618, 0.1639], ["O", "4e", 0.2937, 0.745, 0.6589], ["N", "4e", 0.1278, 0.1883, 0.4984], ["N", "4e", 0.2075, 0.6284, 0.4777], ["N", "4e", 0.2932, 0.529, 0.4133], ["S", "4e", 0.1441, 0.1602, 0.1681], ["Cl", "4e", 0.3942, 0.5509, 0.8509]], "relaxed_in": "r²SCAN+rVV10", "before_relaxation": {"source": "a measured one from the Crystallography Open Database", "space_group": "P2_1/c", "cell": {"a": 4.957, "b": 8.777, "c": 14.206, "beta": 97.48}, "sites": [["C", "4e", 0.0176, 0.2126, 0.0526], ["C", "4e", 0.1289, 0.5366, 0.3357], ["H", "4e", 0.0619, 0.1698, 0.4435], ["H", "4e", 0.155, 0.0234, 0.7836], ["H", "4e", 0.2751, 0.1391, 0.5253], ["H", "4e", 0.2904, 0.641, 0.5299], ["H", "4e", 0.3315, 0.6992, 0.7046], ["H", "4e", 0.3879, 0.6758, 0.1646], ["O", "4e", 0.2966, 0.7452, 0.6571], ["N", "4e", 0.1314, 0.1872, 0.5012], ["N", "4e", 0.2041, 0.6319, 0.4772], ["N", "4e", 0.2935, 0.5309, 0.4142], ["S", "4e", 0.1421, 0.1614, 0.1675], ["Cl", "4e", 0.393, 0.5507, 0.8491]]}}, "notes_on_the_results": {"notes": ["DFT reaches this structure both by itself and after a learned potential has taken the relaxation's first steps. No distortion of lower symmetry was looked for, except any that an order of spins or orbitals brings, so the crystal may be unstable against one.", "The strongest bonds, judged by their lengths, form separate C₂H₄N₃S and H₂O groups and single Cl atoms, and the shortest contact between those is H–O at 1.85 Å. Between atoms other than H it is O–N at 2.72 Å.", "The relaxed crystal is itself among the listed phases, and the Materials Project or the COD lists a sample in its space group.", "No moments survive from a start with parallel spins.", "The band gap is indirect, from the zone-boundary point k = (0.5, 0, 0) to a point near k = (0, 0.33, 0). The least direct gap lies at the zone-boundary point k = (0.5, 0, 0). Here k is in the reciprocal axes of the conventional cell."]}, "run_times": {"relaxation_and_ground_state": ["The learned potential PET-MAD, first guess at the structure, which DFT may not use (56 atoms): 23 s on 4 vCPUs (AMD EPYC).", "r²SCAN+rVV10 single point, 2 runs (56 atoms, 16 k-points, spin-polarised): 12 to 18 s each on 16 vCPUs (Intel Xeon).", "r²SCAN+rVV10 relaxation, 4 runs (56 atoms): from 15 s (12 k-points, 10 steps) to 28 s (72 k-points, 2 steps) on 16 vCPUs (Intel Xeon), summing to 97 s.", "r²SCAN+rVV10 single point with band energies, 3 runs (56 atoms, 16 k-points): from 7 s (bands at 10 k-points) to 25 s (bands at 67 k-points) on 16 vCPUs (Intel Xeon), summing to 47 s.", "Together these used 48 vCPU-minutes."]}}